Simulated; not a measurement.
{"formula": "KInBrCl", "space_group": "P4mm", "property": "effective masses", "method": {"name": "r²SCAN+rVV10 without spin–orbit coupling or phonons, as the bare bands' conductivity masses, averaged over each edge's carriers at 300 K", "program": "The DFT code and BoltzTraP2 26.3.1", "known_error": "In our tests against HSE06 with spin–orbit coupling, r²SCAN's mean masses were 8% off for the electrons of 12 semiconductors and 13% off for the holes of nine, which were mostly too light."}, "notes": ["A carrier's mass is the harmonic mean over directions.", "The distance to the next band is the least at one k-point, among the states within 0.1 eV of the edge.", "Spin–orbit coupling on its heavy atoms can change the masses markedly.", "The remaining notes are on the crystal's structure and ground state.", "The gap of a halide in r²SCAN+rVV10 is typically 25 to 35% too narrow, by our tests."], "structure": {"cell": {"a": 4.517, "c": 6.487}, "sites": [["K", "1a", 0, 0, 0], ["In", "1b", 0.5, 0.5, 0.5147], ["Br", "1a", 0, 0, 0.4912], ["Cl", "1b", 0.5, 0.5, 0.0761]], "relaxed_in": "r²SCAN+rVV10", "starting_structure": "a calculated one from the Alexandria database"}, "values": {"electron_mass_mₑ": 0.33, "electron_masses_by_direction_mₑ": {"in the ab plane": 0.24, "along c": 1.5}, "electron_density_of_states_mass_mₑ": 0.68, "effective_density_of_conduction_states_at_300_K_per_cm3": 1.4e+19, "conduction_bottom_at": "R", "distance_to_the_next_conduction_band_eV": 0.67, "hole_mass_mₑ": 0.35, "hole_masses_by_direction_mₑ": {"in the ab plane": 0.29, "along c": 0.54}, "hole_density_of_states_mass_mₑ": 0.55, "effective_density_of_valence_states_at_300_K_per_cm3": 1e+19, "valence_top_at": "R", "distance_to_the_next_valence_band_eV": 2.89}, "ground_state": {"method": "r²SCAN+rVV10", "program": "dft", "energy_above_hull_meV_per_atom": 56, "magnetic_order": "none"}, "run_times": {"this_property": ["r²SCAN+rVV10 single point with band energies, 4 runs (4 atoms, 64 k-points): from 8 s (bands at 165 k-points) to 13 s (bands at 117 k-points) on 4 vCPUs (Intel Xeon), summing to 41 s.", "r²SCAN+rVV10 single point with band energies, 2 runs (4 atoms, 64 k-points, bands at 320 k-points): 6 s each on 16 vCPUs (Intel Xeon).", "BoltzTraP2, band interpolation and Boltzmann transport (4 atoms, 2 bands, 437 irreducible k-points): 11 s on 4 vCPUs (AMD EPYC).", "Together these used 6.7 vCPU-minutes."]}}